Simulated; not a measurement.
{"series": "Responses to fields and strains: Hf0.5Zr0.5O2 with n Ce on cation sites, in a cell of 32 formula units, as a (111) film at -2% strain", "what_changes": "the number n", "about": "These values are gathered from the members' own records, and the series may have further members that aren't given here. A pair of members is compared in the methods that have both. The methods disagree on it if two put it in opposite orders, each by more than any stated margin, and it's otherwise too close to tell if one is within that margin. Signs are counted likewise. A percentage is null where the mean size is within the margin. Agreement between methods doesn't show that they're right.", "quantities": [{"quantity": "the polar phase's static permittivity normal to the film", "methods_and_checks": ["DFT, for one domain at 0 K, from structures that the learned potential PET-MAD proposed. Each functional has its own relaxations. Against measurements, the static permittivity of stress-free cells in r²SCAN+rVV10 had errors of −31 to +145% (8 values) in HfO2 and its alloys and −11 to +27% (6 values) in ZrO2 and its alloys."], "members": [{"member": "n = 0 (Hf16Zr16O64)", "r²SCAN+rVV10": 23.0, "r²SCAN": 23.8, "PBEsol": 24.4, "LDA": 22.9}, {"member": "n = 2 (Hf15Zr15Ce2O64)", "r²SCAN+rVV10": 24.5, "r²SCAN": 25.4, "PBEsol": 26.0, "LDA": 24.4}, {"member": "n = 4 (Hf14Zr14Ce4O64)", "r²SCAN+rVV10": 26.1, "r²SCAN": 27.1, "PBEsol": 27.7, "LDA": 26.1}], "agreement": {"margin": 0.3, "all methods": {"on_each_member's_sign": {"agree": 3, "disagree": 0}, "on_each_pair's_order": {"agree": 3, "disagree": 0}}, "r²SCAN against r²SCAN+rVV10": {"on_each_member's_sign": {"agree": 3, "disagree": 0}, "on_each_pair's_order": {"agree": 3, "disagree": 0}, "mean_difference": 0.9, "mean_absolute_difference_as_percent_of_the_mean_size": 3.7, "mean_absolute_difference_in_changes_between_members_as_percent_of_their_mean_size": 6.5}, "PBEsol against r²SCAN+rVV10": {"on_each_member's_sign": {"agree": 3, "disagree": 0}, "on_each_pair's_order": {"agree": 3, "disagree": 0}, "mean_difference": 1.5, "mean_absolute_difference_as_percent_of_the_mean_size": 6.1, "mean_absolute_difference_in_changes_between_members_as_percent_of_their_mean_size": 6.5}, "LDA against r²SCAN+rVV10": {"on_each_member's_sign": {"agree": 3, "disagree": 0}, "on_each_pair's_order": {"agree": 3, "disagree": 0}, "mean_difference": -0.0667, "mean_absolute_difference_as_percent_of_the_mean_size": 0.3, "mean_absolute_difference_in_changes_between_members_as_percent_of_their_mean_size": 3.2}}}, {"quantity": "the polar phase's e33, in C/m²", "methods_and_checks": ["DFT, for one domain at 0 K, from structures that the learned potential PET-MAD proposed. Each functional has its own relaxations. Signs are for an axis along the polarisation, as counted from the fluorite structure. This quantity wasn't checked against measurements in HfO2 or ZrO2."], "members": [{"member": "n = 0 (Hf16Zr16O64)", "r²SCAN+rVV10": -1.94, "r²SCAN": -1.72, "PBEsol": -1.85, "LDA": -2.11}, {"member": "n = 2 (Hf15Zr15Ce2O64)", "r²SCAN+rVV10": -1.99, "r²SCAN": -1.73, "PBEsol": -1.88, "LDA": -2.17}, {"member": "n = 4 (Hf14Zr14Ce4O64)", "r²SCAN+rVV10": -2.04, "r²SCAN": -1.76, "PBEsol": -1.9, "LDA": -2.2}], "agreement": {"margin": 0.015, "all methods": {"on_each_member's_sign": {"agree": 3, "disagree": 0}, "on_each_pair's_order": {"agree": 2, "disagree": 0, "too_close_to_tell": 1}}, "r²SCAN against r²SCAN+rVV10": {"on_each_member's_sign": {"agree": 3, "disagree": 0}, "on_each_pair's_order": {"agree": 2, "disagree": 0, "too_close_to_tell": 1}, "mean_difference": 0.253, "mean_absolute_difference_as_percent_of_the_mean_size": 12.7, "mean_absolute_difference_in_changes_between_members_as_percent_of_their_mean_size": 60.0}, "PBEsol against r²SCAN+rVV10": {"on_each_member's_sign": {"agree": 3, "disagree": 0}, "on_each_pair's_order": {"agree": 3, "disagree": 0}, "mean_difference": 0.113, "mean_absolute_difference_as_percent_of_the_mean_size": 5.7, "mean_absolute_difference_in_changes_between_members_as_percent_of_their_mean_size": 50.0}, "LDA against r²SCAN+rVV10": {"on_each_member's_sign": {"agree": 3, "disagree": 0}, "on_each_pair's_order": {"agree": 3, "disagree": 0}, "mean_difference": -0.17, "mean_absolute_difference_as_percent_of_the_mean_size": 8.5, "mean_absolute_difference_in_changes_between_members_as_percent_of_their_mean_size": 20.0}}}, {"quantity": "the polar phase's d33 with its plane clamped, in pm/V", "methods_and_checks": ["DFT, for one domain at 0 K, from structures that the learned potential PET-MAD proposed. Each functional has its own relaxations. Signs are for an axis along the polarisation, as counted from the fluorite structure. This quantity wasn't checked against measurements in HfO2 or ZrO2."], "members": [{"member": "n = 0 (Hf16Zr16O64)", "r²SCAN+rVV10": -3.1, "r²SCAN": -3.34, "PBEsol": -3.06, "LDA": -2.74}, {"member": "n = 2 (Hf15Zr15Ce2O64)", "r²SCAN+rVV10": -3.81, "r²SCAN": -4.18, "PBEsol": -3.77, "LDA": -3.32}, {"member": "n = 4 (Hf14Zr14Ce4O64)", "r²SCAN+rVV10": -4.09, "r²SCAN": -4.73, "PBEsol": -3.99, "LDA": -3.35}], "agreement": {"margin": 0.05, "all methods": {"on_each_member's_sign": {"agree": 3, "disagree": 0}, "on_each_pair's_order": {"agree": 2, "disagree": 0, "too_close_to_tell": 1}}, "r²SCAN against r²SCAN+rVV10": {"on_each_member's_sign": {"agree": 3, "disagree": 0}, "on_each_pair's_order": {"agree": 3, "disagree": 0}, "mean_difference": -0.417, "mean_absolute_difference_as_percent_of_the_mean_size": 11.4, "mean_absolute_difference_in_changes_between_members_as_percent_of_their_mean_size": 40.4}, "PBEsol against r²SCAN+rVV10": {"on_each_member's_sign": {"agree": 3, "disagree": 0}, "on_each_pair's_order": {"agree": 3, "disagree": 0}, "mean_difference": 0.06, "mean_absolute_difference_as_percent_of_the_mean_size": 1.6, "mean_absolute_difference_in_changes_between_members_as_percent_of_their_mean_size": 6.1}, "LDA against r²SCAN+rVV10": {"on_each_member's_sign": {"agree": 3, "disagree": 0}, "on_each_pair's_order": {"agree": 2, "disagree": 0, "too_close_to_tell": 1}, "mean_difference": 0.53, "mean_absolute_difference_as_percent_of_the_mean_size": 14.5, "mean_absolute_difference_in_changes_between_members_as_percent_of_their_mean_size": 38.4}}}, {"quantity": "the tetragonal phase's static permittivity normal to the film, with its fourfold axis at about 55° to the film's normal", "methods_and_checks": ["DFT, for one domain at 0 K, from structures that the learned potential PET-MAD proposed. Each functional has its own relaxations. Against measurements, the static permittivity of stress-free cells in r²SCAN+rVV10 had errors of −31 to +145% (8 values) in HfO2 and its alloys and −11 to +27% (6 values) in ZrO2 and its alloys."], "members": [{"member": "n = 0 (Hf16Zr16O64)", "note": "In every method the tetragonal cell has distorted with the cell's own period, and only 0% of the Hf and Zr that could have eight bonds keep them. That can halve its permittivity.", "r²SCAN+rVV10": 19.4, "r²SCAN": 19.0, "PBEsol": 19.4, "LDA": 20.4}, {"member": "n = 2 (Hf15Zr15Ce2O64)", "note": "In every method the tetragonal cell has distorted with the cell's own period, and only 3 to 20% of the Hf and Zr that could have eight bonds keep them. That can halve its permittivity.", "r²SCAN+rVV10": 24.3, "r²SCAN": 24.4, "PBEsol": 24.6, "LDA": 28.6}, {"member": "n = 4 (Hf14Zr14Ce4O64)", "note": "In r²SCAN+rVV10, r²SCAN and PBEsol the tetragonal cell has distorted with the cell's own period, and only 25 to 61% of the Hf and Zr that could have eight bonds keep them. That can halve its permittivity. The other methods are in a less distorted form.", "r²SCAN+rVV10": 52.0, "r²SCAN": 32.1, "PBEsol": 42.5, "LDA": 62.5}], "agreement": {"margin": 0.3, "all methods": {"on_each_member's_sign": {"agree": 3, "disagree": 0}, "on_each_pair's_order": {"agree": 3, "disagree": 0}}, "r²SCAN against r²SCAN+rVV10": {"on_each_member's_sign": {"agree": 3, "disagree": 0}, "on_each_pair's_order": {"agree": 3, "disagree": 0}, "mean_difference": -6.73, "mean_absolute_difference_as_percent_of_the_mean_size": 21.3, "mean_absolute_difference_in_changes_between_members_as_percent_of_their_mean_size": 61.3}, "PBEsol against r²SCAN+rVV10": {"on_each_member's_sign": {"agree": 3, "disagree": 0}, "on_each_pair's_order": {"agree": 3, "disagree": 0}, "mean_difference": -3.07, "mean_absolute_difference_as_percent_of_the_mean_size": 10.2, "mean_absolute_difference_in_changes_between_members_as_percent_of_their_mean_size": 30.1}, "LDA against r²SCAN+rVV10": {"on_each_member's_sign": {"agree": 3, "disagree": 0}, "on_each_pair's_order": {"agree": 3, "disagree": 0}, "mean_difference": 5.27, "mean_absolute_difference_as_percent_of_the_mean_size": 16.5, "mean_absolute_difference_in_changes_between_members_as_percent_of_their_mean_size": 29.1}}}]}